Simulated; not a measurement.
{"formula": "HfTiO4", "space_group": "P-1", "property": "spin–orbit splittings at the band edges", "method": {"name": "r²SCAN with spin–orbit coupling", "program": "dft", "known_error": "In our tests on 11 semiconductors with no atom heavier than tellurium, r²SCAN's split-off energies were typically 5% under the measured ones (in Carrier and Wei, arXiv:cond-mat/0403409), while its gaps are usually too narrow, and its spin splittings have had only one test against measurement (Sakano et al., arXiv:1205.3005)."}, "notes": ["The bands, and so the gap, were made self-consistent with spin–orbit coupling, with no atom moved.", "The crystal has an inversion, which with time reversal keeps every level twofold, so no band's spins are split.", "Coordinates of k are in the reciprocal axes of the conventional cell.", "The remaining notes are on the crystal's structure and ground state.", "In a wide-gap oxide of Ti, V, Nb, Ta, Mo or W, the gap in r²SCAN is typically 0 to 15% below the measured edge of absorption, by our tests."], "values": {"r²SCAN_gap_without_the_coupling_eV": 3.64, "r²SCAN_gap_with_the_coupling_eV": 3.64, "valence_top_at": "near k = (0.07, 0.23, 0.08)", "conduction_bottom_at": "near k = (0.19, 0.33, −0.46)", "valence_spin_splitting_meV": 0, "valence_spin_splitting_coefficient_α_eV_Å": 0, "conduction_spin_splitting_meV": 0, "conduction_spin_splitting_coefficient_α_eV_Å": 0}, "measured": ["Measured on HfTiO4 (orthorhombic, Pbcn): optical gap 3.42 eV (film, annealed, indirect allowed transition, XPS Hf:Ti 0.38:0.62, optical absorption).", "Measured on HfTiO4 (orthorhombic, Pbcn): optical gap 3.42 eV (nanostructure, nanocrystalline sputtered film, allowed indirect transition, optical transmission).", "Measured on HfTiO4 (orthorhombic, Pbcn): optical gap 3.42 eV (film, as deposited, indirect allowed transition, XPS Hf:Ti 0.48:0.52, optical absorption)."], "structure": {"cell": {"a": 4.88, "b": 5.021, "c": 5.354, "alpha": 94.65, "beta": 92.22, "gamma": 94.22}, "sites": [["Hf", "2i", 0.0248, 0.2801, 0.2184], ["Ti", "2i", 0.473, 0.2427, 0.6911], ["O", "2i", 0.218, 0.0831, 0.8826], ["O", "2i", 0.2474, 0.5915, 0.0779], ["O", "2i", 0.2557, 0.524, 0.5628], ["O", "2i", 0.291, 0.0434, 0.3849]], "relaxed_in": "r²SCAN", "starting_structure": "an ordered model of a disordered alloy, made by putting other elements into a structure from the Materials Project or the Crystallography Open Database and relaxing it with the learned potential PET-OMat"}, "ground_state": {"method": "r²SCAN", "program": "dft", "energy_above_hull_meV_per_atom": 16, "magnetic_order": "none"}, "notes_on_the_results": {"notes": ["Without the coupling, neither edge is a threefold level that lies clear of the other bands, so no split-off energy is given."]}, "run_times": {"this_property": ["r²SCAN+SOC single point with band energies (12 atoms, 80 k-points, with a search for the band edges over many further k-points): 14 s on 16 vCPUs (AMD EPYC)."]}}